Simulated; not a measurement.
{"formula": "La2MnZn3Ge4", "space_group": "P-4m2", "property": "electric field gradients and quadrupole couplings", "method": {"name": "r²SCAN", "program": "dft", "known_error": "In our tests on 74 crystals, none a known magnet or with a U, 83 quadrupole couplings lay typically 10% from the measured ones, but small ones can be far off, and in four salts with nearly degenerate d orbitals Fe's Mössbauer splittings were mostly 1.6 to 3 times too large."}, "notes": ["The gradients are for atoms at rest. Vzz is the tensor's principal value of largest size. A coupling is the size of eQVzz/h, for the isotope's tabulated quadrupole moment Q (Stone, IAEA, INDC(NDS)-0833, 2021). A site's number counts its element's sites in the structure's order.", "The gradients are those of the magnetic state, whose order, uneven filling of the orbitals or slight distortion can give a site a gradient or an asymmetry that the structure's symmetry forbids. Where it makes a site's atoms differ, the largest is given. An NQR line leaves out the hyperfine field of that order, which would split it.", "The remaining notes are on the crystal's structure and ground state.", "r²SCAN can give a metal moments that are too large, or that the real one lacks, and can choose the wrong order."], "caution": "Some of these results are doubtful; see the notes after them.", "values": {"sites": {"La": {"Vzz_1e21_V_per_m2": -1.81, "asymmetry": 0.83, "isotope": "139La", "quadrupole_coupling_size_MHz": 9.01, "highest_NQR_line_MHz": 1.79}, "Mn": {"Vzz_1e21_V_per_m2": -1.49, "asymmetry": 0.0, "Vzz_axis": "along c", "isotope": "55Mn", "quadrupole_coupling_size_MHz": 11.9, "highest_NQR_line_MHz": 3.58}, "Zn1": {"Vzz_1e21_V_per_m2": -0.22, "asymmetry": 0.0, "isotope": "67Zn", "quadrupole_coupling_size_MHz": 0.661, "highest_NQR_line_MHz": 0.198}, "Zn2": {"Vzz_1e21_V_per_m2": -1.08, "asymmetry": 0.05, "isotope": "67Zn", "quadrupole_coupling_size_MHz": 3.18, "highest_NQR_line_MHz": 0.954}, "Ge1": {"Vzz_1e21_V_per_m2": -11.1, "asymmetry": 0.0, "isotope": "73Ge", "quadrupole_coupling_size_MHz": 52.7, "highest_NQR_line_MHz": 8.79}, "Ge2": {"Vzz_1e21_V_per_m2": -11.2, "asymmetry": 0.0, "isotope": "73Ge", "quadrupole_coupling_size_MHz": 52.9, "highest_NQR_line_MHz": 8.81}, "Ge3": {"Vzz_1e21_V_per_m2": -6.71, "asymmetry": 0.18, "isotope": "73Ge", "quadrupole_coupling_size_MHz": 31.8, "highest_NQR_line_MHz": 5.29}}}, "structure": {"cell": {"a": 4.399, "c": 10.26}, "sites": [["La", "2g", 0, 0.5, 0.2601], ["Mn", "1a", 0, 0, 0], ["Zn", "1b", 0.5, 0.5, 0], ["Zn", "2g", 0, 0.5, 0.6253], ["Ge", "1c", 0.5, 0.5, 0.5], ["Ge", "1d", 0, 0, 0.5], ["Ge", "2g", 0, 0.5, 0.8662]], "relaxed_in": "r²SCAN", "starting_structure": "a calculated one from the Alexandria database"}, "ground_state": {"method": "r²SCAN", "program": "dft", "energy_above_hull_meV_per_atom": 38, "magnetic_order": "antiferromagnetic"}, "notes_on_the_results": {"notes": ["By Löwdin's projections, Mn's d orbitals hold 5.58 electrons, and dxy + dx²−y² − (dxz + dyz)/2 − dz² is +0.01, with z along the axis of Vzz. These counts move charge from anions to cations, so they compare only between sites with like neighbours, and to about 0.03 electron. A positive imbalance makes Vzz more positive, but uneven p orbitals, which aren't counted, often outweigh it.", "At La, Zn1, Zn2, Ge1, Ge2 and Ge3, a coarser mesh of k-points may change the gradient by up to a quarter, or by 0.04 × 10²¹ V/m² where it is small.", "Where the asymmetry is near 1, Vzz's sign and axis say little.", "The remaining notes are on the crystal's structure and ground state.", "Against the structure on which the magnetic orders were first compared, the lowest one's relaxation strains the crystal by up to 1.9%."]}, "run_times": {"this_property": ["r²SCAN single point with electric field gradients, 2 runs (20 atoms, spin-polarised): 36 s (243 k-points) and 67 s (512 k-points) on 16 vCPUs (AMD EPYC).", "r²SCAN single point (20 atoms, 256 k-points, spin-polarised): 55 s on 16 vCPUs (AMD EPYC).", "Together these used 42 vCPU-minutes."]}}